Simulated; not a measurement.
{"formula": "RbTl(SH)2", "space_group": "I4/m", "property": "Bader charges", "method": {"name": "r²SCAN, with Bader's analysis of the density", "program": "our DFT code", "known_error": "In our tests on over 100 crystals, our DFT code's and VASP's mean charges of an element differed by 0.01 e in the median, and by about 0.3 e at most, in perchlorates, where our DFT code's match a calculation with all the electrons."}, "notes": ["A Bader charge is not an oxidation state: in a salt it's usually smaller, and in an alloy it also counts how the atoms share the space.", "Our own script averages the atoms' charges, and gives any maximum of the density on a bond between two like atoms of a non-metal or metalloid to those atoms.", "The values leave out spin–orbit coupling.", "The remaining notes are on the crystal's structure and ground state.", "The gap in r²SCAN is typically 20 to 30% too narrow, by our tests.", "With spin–orbit coupling a gap in r²SCAN is usually too narrow, so it needn't be nearer the real one than the gap without."], "structure": {"cell": {"a": 7.714, "c": 8.996}, "sites": [["Rb", "4d", 0, 0.5, 0.25], ["Tl", "4e", 0, 0, 0.2062], ["H", "8h", 0.2474, 0.3929, 0], ["S", "8h", 0.2175, 0.746, 0]], "relaxed_in": "r²SCAN", "starting_structure": "a calculated one, made by putting other elements into a structure from the Materials Project or the Crystallography Open Database and relaxing it with the learned potential PET-OMat"}, "values": {"mean_charges_e": {"Rb": 0.83, "Tl": 0.59, "H": -0.06, "S": -0.65}, "mean_basin_volumes_Å3": {"Rb": 26.6, "Tl": 32.2, "H": 6.5, "S": 31.0}}, "ground_state": {"method": "r²SCAN", "program": "our DFT code", "energy_above_hull_meV_per_atom": 4, "magnetic_order": "none"}, "run_times": {"this_property": ["Our DFT code, r²SCAN single point with Bader charges (12 atoms, 192 k-points): 18 s on 4 vCPUs (Intel Xeon)."]}}